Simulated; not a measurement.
{"what": "Modifying a surface, as before an etch: O replaced by 2 Cl, on a rearranged form of bare β-Ga₂O₃(010)", "coverage": "4 exchanges in the cell, which is 2.9 per nm², or 2 for each (1×1) cell of the unreconstructed face", "series": "The coverage changes, through 1, 4, 7 and 10 in the cell.", "method": "Plane-wave PAW DFT in our DFT code, with a smooth cutoff centred on 570 eV, a Γ-centred 2×2 mesh, a dipole correction, and Gaussian smearing of 0.02 eV, extrapolated to zero. Slabs and gases were relaxed in r²SCAN+rVV10. RPBE, rev-vdW-DF2 and HSE06 are single points on the r²SCAN+rVV10 structures and lattice, and of those only rev-vdW-DF2 has dispersion. The cell keeps the untreated lattice, so a modified layer can be strained. Energies have no zero-point, thermal or spin–orbit terms, and none is a barrier. Each slab's energy had a search for lower electronic states, spin-polarised ones included (a lighter one in HSE06). Each gas is the lowest of a few shapes, in each functional's own lowest spin, which needn't be the measured ground state.", "starting_surface": "Ga₄₈O₇₂, over 137.4 Å². The slab was cut from the bulk crystal, with 6 planes, of which the lowest 2 are held. Its back is bare and relaxed. All that, and any count in its name, describes the surface as it was first made. A further search with nothing added, on learned potentials and then in DFT, found a rearranged form, which is the start here. Its energy against the first, in eV a cell, is -1.19 in r²SCAN+rVV10, -2.11 in RPBE and -1.30 in rev-vdW-DF2. Back bonds broken: 10 Ga–O. New ones: 14 Ga–O. Atoms other than H, N, O, S and halogens that lie over 1.2 Å from the first places that they best match: 4 Ga (up to 4.7 Å). Its top, from which heights count, lies 1.4 Å above the first form's. A real surface needn't have this form.", "search": "Basin hopping with short anneals, on the learned potentials PET-MAD-XS and PET-MAD-S (1.6), which have no spin, tried 10,155 structures, with the added atoms on the surface, in its bonds and beneath it. The lowest from a search that began on the surface as it was first made was a start and a candidate too. The lowest structures with other added elements were also tried here, first on a learned potential. The surface's own atoms could move, but none was added or lost beyond the exchange, which fixes only the net composition. A structure didn't count if a molecule had come off, if two like added atoms had bonded, if one lay among the held atoms, or if it stood over 6 Å above the starting top. DFT calculated 17 of them and relaxed 12, with PET-MAD-S choosing the optimiser's steps. The lowest in this cell needn't be the real surface's form, nor one that it can reach.", "known_errors": "This surface's values haven't been checked against measurements. On elemental metals, r²SCAN+rVV10 overbound 14 measured adatoms by a mean 12% of their bonds (0.41 eV), and RPBE erred by 5%. Against nine measured enthalpies of reactions among main-group gases, the bare electronic energies were off by a mean 2% (0.16 eV) in r²SCAN+rVV10, 8% in RPBE, 5% in rev-vdW-DF2 and 2% in HSE06. Against four of tungsten's fluorides, which also lack spin–orbit coupling, r²SCAN+rVV10 overbound by a mean 7% (0.9 eV). Removal energies haven't been checked against measurements, and aren't etch rates. They can jump by several eV between coverages, with how well the hole heals. Of about 1,600 whose remaining atoms another calculation also reached, a fifth were over 10% lower with the rest in its lowest known form. RPBE's removal energies can be far below the others'. In one test each on Si, TiN and HfO₂, relaxing the slabs in RPBE at its own volume raised them by 1, 5 and 19% (up to 0.65 eV), which closed under a fifth of that difference. A second search, twice as hard and from another seed, ended over 0.05 eV a cell above or below the first in 3 of 78 plain overlayers, and in 33 of 76 rebuilt layers. Those 33 differed by a median 3% of the mean reaction energy (0.04 eV), and four by over 10%. On the same structures and one k-point, VASP differed from our DFT code by a mean 0.7% in both 173 reaction energies (0.01 eV) and 100 removal energies (0.03 eV). Lower structures can still have been missed. A rebuilt layer's shift of levels depends on the structure that its search ended in, which all the methods share. In 76 such layers a second search moved it by a mean 22% (0.24 eV) in r²SCAN+rVV10, and by up to 2 eV, with a change of sign. It moved 78 plain overlayers' shifts by a mean 4%, and seven of those by 0.05 to 0.5 eV.", "lowest_structure_in_r²SCAN+rVV10": "Back bonds broken in the cell, besides those of the atoms that were exchanged: 3. Added atoms that lie beneath a neighbour: 0. Atoms other than H, N, O, S and halogens that lie over 1.2 Å from the starting places that they best match: 2 Ga (up to 2.8 Å). New bonds among the surface's own atoms: 1 Ga–O. A structure with no broken back bond, and no added atom beneath a neighbour, is within 0.01 eV for each added atom, which is too near to rank.", "reaction_energies_eV (negative is downhill)": [{"reaction": "O(surface) + 2 HCl(g) → 2 Cl(surface) + H₂O(g)", "mean_from_the_starting_surface": {"r²SCAN+rVV10": -2.42, "RPBE": -1.51, "rev-vdW-DF2": -2.1, "HSE06": -2.12}, "methods_on_its_sign": "they agree", "mean_from_1_to_4_in_the_cell": {"r²SCAN+rVV10": -2.21, "RPBE": -1.33, "rev-vdW-DF2": -1.94, "HSE06": -1.89}}, {"reaction": "O(surface) + Cl₂(g) → 2 Cl(surface) + 1/2 O₂(g)", "mean_from_the_starting_surface": {"r²SCAN+rVV10": -1.85, "RPBE": -0.96, "rev-vdW-DF2": -1.4, "HSE06": -1.46}, "methods_on_its_sign": "they agree"}], "taking_off_an_atom": {"about": "The energy to take one atom of the surface into the gas, alone or with ligands from within 5 Å. PET-MAD-S ranked up to 12 unlike atoms that have enough within that reach, mostly with only their own and the nearest others, and DFT relaxed what the easiest of those left behind. That had no further search, so each value is an upper bound on its reaction's energy in this cell. A lone atom was taken from a modified site. Bonds and moves are net changes, since a like atom can drop into the hole. Only these products were tried.", "from_this_surface": [{"leaves_as": "GaCl₃(g)", "its_unpaired_electrons_in_r²SCAN+rVV10": 0, "energy_eV": {"r²SCAN+rVV10": 3.81, "RPBE": 1.42, "rev-vdW-DF2": 3.07, "HSE06": 2.81}, "methods_on_the_sign": "they agree", "bonds_cut": {"Ga–O": 3, "Ga–Cl": 4}, "net_bonds_gained_by_the_rest": {"Ga–O": 3, "Ga–Cl": 1}, "its_ligands": "It had 1 of its 3 ligands, and took 2 from other atoms.", "atoms_tried": 10, "largest_move_of_the_rest_Å": 2.04}]}, "the_modified_layer": {"about": "All in r²SCAN+rVV10, as means over each group. For the surface's own atoms, two numbers are the values before and after the modification. Bonds are judged by distance. A back bond joins two of the starting surface's atoms, other than H and terminal groups, and counts as broken once it's 25% longer or another atom has gone into it. ICOHP (more negative for a stronger covalent bond, and not a bond energy) and the bond order ICOBI come from our DFT code's own, still provisional projection, and compare only between bonds of the same elements. Bader's charges are left out where their basins are in doubt. Löwdin's depend on the projection, and show only trends.", "added_atoms": [{"atoms": "4 Cl, bonded to 2 Ga", "height_over_those_Å": 1.36, "Bader_charge_e": -0.58, "Löwdin_charge_e": -0.11, "Cl–Ga": {"length_Å": 2.339, "range_Å": [2.23, 2.46], "ICOHP_eV": -4.53, "ICOBI": 0.55}}, {"atoms": "4 Cl, bonded to 1 Ga", "height_over_those_Å": 1.93, "Bader_charge_e": -0.58, "Löwdin_charge_e": -0.21, "Cl–Ga": {"length_Å": 2.143, "range_Å": [2.09, 2.19], "ICOHP_eV": -7.23, "ICOBI": 0.93}}], "lowest_and_highest_added_atom_over_the_starting_top_Å": [-0.98, 1.46], "mean_distance_to_the_nearest_like_added_atom_Å": {"Cl": 3.53}, "the_surface's_atoms": [{"atoms": "8 Ga, bonded to 1 Cl of the added atoms", "rise_Å": 0.05, "Bader_charge_e": [1.94, 1.93], "change_of_Löwdin_charge_e": -0.12, "back_bonds_an_atom": {"before": 4.6, "kept": 3.9, "broken": 0.2, "lost_in_the_exchange": 0.5}, "kept_back_bonds": {"to": "O", "length_Å": [1.938, 1.925], "ICOHP_eV": [-4.91, -5.02], "ICOBI": [0.52, 0.516]}}, {"atoms": "2 Ga, bonded to 2 Cl of the added atoms", "rise_Å": 0.15, "Bader_charge_e": [1.92, 1.82], "change_of_Löwdin_charge_e": -0.25, "back_bonds_an_atom": {"before": 4.5, "kept": 1.5, "broken": 0.5, "lost_in_the_exchange": 2.5, "new": {"O": 0.5}}, "kept_back_bonds": {"to": "O", "length_Å": [1.977, 1.828], "ICOHP_eV": [-4.35, -5.94], "ICOBI": [0.464, 0.622]}}], "broken_back_bonds_in_the_cell": 3}, "levels_eV": {"about": "The edges are the highest filled and lowest empty levels on the mesh, from the vacuum over the top face. The whole slab's are often states of its untreated back, so the upper half's take only levels with a third or more of their weight above about the starting slab's middle, and can jump by 1 eV or more as a level crosses that share. They are a thin slab's, which may be surface states, and aren't the bulk's ionisation energy or electron affinity.", "edges": {"r²SCAN+rVV10": {"before": {"whole_slab": [-7.34, -5.38], "upper_half": [-7.34, -4.66]}, "after": {"whole_slab": [-7.19, -5.06], "upper_half": [-7.4, -4.12]}}, "HSE06": {"before": {"whole_slab": [-8.12, -5.04], "upper_half": [-8.12, -4.31]}, "after": {"whole_slab": [-8.03, -4.72], "upper_half": [-8.06, -3.78]}}}, "rise_of_the_vacuum_level_over_the_held_atoms'_potential": {"r²SCAN+rVV10": -0.29, "RPBE": -0.24, "rev-vdW-DF2": -0.32, "HSE06": -0.29}}, "other_structures": {"others_that_r²SCAN+rVV10_relaxed_to_within_0.01_to_0.2_eV_a_cell": 5, "some_with_other_sites_or_bonds (which needn't be the next lowest)": [{"r²SCAN+rVV10_energy_above_this_one_eV_a_cell": 0.03, "added_atoms": "4 Cl bonded to 1 Ga; 4 Cl bonded to 2 Ga. Broken bonds of the surface's own: 0."}]}, "structure": {"about": "Relaxed in r²SCAN+rVV10, in Cartesian Å, and without its 80 deepest atoms.", "cell": [[11.595, 0.0, 0.0], [-2.913, 11.854, 0.0], [0.0, 0.0, 27.0]], "added": ["Cl 1.27 4.63 12.61", "Cl 4.99 7.76 11.78", "Cl 0.66 8.05 11.73", "Cl 5.38 11.64 11.70", "Cl 8.99 4.21 11.59", "Cl 8.77 7.29 10.46", "Cl -0.07 2.17 10.22", "Cl 5.79 1.77 10.18"], "others": ["O 4.11 4.11 11.28", "Ga 1.32 5.96 11.00", "Ga 4.49 5.77 10.87", "O 2.88 6.30 10.03", "Ga 3.97 3.02 9.86", "Ga 9.53 3.20 9.80", "O 2.68 1.73 9.65", "O 0.10 6.13 9.65", "O 5.84 6.08 9.63", "Ga 5.78 11.71 9.57", "O 6.35 9.79 9.56", "O 0.35 10.02 9.55", "Ga -0.06 8.11 9.52", "Ga 5.86 8.01 9.49", "O 8.58 1.76 9.38", "Ga 0.00 11.81 9.27", "Ga 2.95 7.04 8.33", "Ga 8.76 7.10 8.27", "O 1.43 8.09 8.25", "O 4.29 3.95 8.25", "O 10.03 4.10 8.24", "O 4.38 11.75 8.24", "Ga 1.28 1.99 8.23", "Ga 0.06 4.95 8.22", "Ga 5.89 4.89 8.21", "O 7.19 11.78 8.19", "O 1.43 0.02 8.17", "O 4.50 7.99 8.16", "Ga 7.17 1.88 8.16", "O 1.55 3.88 8.13", "O 7.36 3.83 8.10", "O 1.42 11.84 8.07", "O -1.24 8.01 8.07", "O 7.14 7.95 7.99", "Ga 1.51 9.98 7.97", "Ga 7.28 9.94 7.96"]}, "run_times": ["r²SCAN+rVV10 relaxation of the starting surface in our DFT code, with other functionals' single points, 2 runs (120 atoms): 892 to 924 s each on 16 vCPUs (AMD EPYC, Intel Xeon 6975P-C).", "r²SCAN+rVV10 relaxations of a gas in our DFT code, with other functionals' single points, 5 runs (2 to 4 atoms): 89 to 800 s each on 8 vCPUs (AMD EPYC).", "relaxations with the treatment undone, on the learned potential PET-MAD-S (1.6): 109 s on 16 vCPUs (AMD EPYC).", "HSE06 single points in our DFT code, from r²SCAN+rVV10's states, 2 runs (120 to 124 atoms): 1,917 to 2,570 s each on 32 vCPUs (Intel Xeon).", "basin hopping on the learned potentials PET-MAD-XS and PET-MAD-S (1.6), 2 runs (124 atoms): 2,456 to 2,576 s each on 16 vCPUs (AMD EPYC).", "r²SCAN+rVV10 relaxations of a coverage's candidates in our DFT code, with other functionals' single points (124 atoms): 2,646 s on 16 vCPUs (AMD EPYC).", "relaxations with a learned potential, and not DFT (124 atoms): 2 s on one shared H100.", "r²SCAN+rVV10 relaxations of the surfaces that products leave behind, in our DFT code, with other functionals' single points (120 atoms): 1,962 s on 16 vCPUs (Intel Xeon)."]}